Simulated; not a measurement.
{"formula": "Ba2InGa3", "space_group": "Cm", "property": "optical response and colour of a metal", "method": {"name": "r²SCAN", "program": "dft", "known_error": "In our tests on 21 metals, its reflectance near 633 nm missed the measured one by 4 percentage points in the median, but by 19 to 28 in copper, TiN and AuAl₂, and in an earlier test by 38 in VN."}, "notes": ["The spectrum is that of independent particles, without local fields or spin–orbit coupling. The free electrons' damping isn't calculated, but taken as 0.1 eV. The transitions between bands are smeared by 0.1 eV, and their lifetimes, which would smooth peaks and dips, are left out.", "A reflectance is a flat surface's at normal incidence, and the colour is that of its mirror reflection in daylight. They and ε are means over polarisations. The film is free-standing and has that mean ε, and the sunlight is AM1.5G. The sphere is far smaller than the wavelength, and a value for a range is a mean over photon energy.", "The lowest plasmon is taken as the first energy at which ε₁ rises through zero with an ε₂ under 2, or under 5 if that zero is sharp. The strongest peak of energy loss can lie far higher. Over 8 eV ε₁ often grazes zero, so the plasmon can be many eV wide, and another zero could have counted. Its energy hasn't been tested against measurement."], "structure": {"cell": {"a": 11.463, "b": 5.007, "c": 7.977, "beta": 133.69}, "sites": [["Ba", "2a", 0, 0, 0], ["Ba", "2a", 0.4989, 0, 0.6106], ["In", "2a", 0.1768, 0, 0.5743], ["Ga", "2a", 0.3334, 0, 0.0574], ["Ga", "2a", 0.6748, 0, 0.382], ["Ga", "2a", 0.8197, 0, 0.2188]], "relaxed_in": "r²SCAN", "starting_structure": "a calculated one from the Alexandria database"}, "values": {"unscreened_plasma_energy_of_free_electrons_eV": 2.25, "least_unscreened_plasma_energy_over_polarisations_eV": 1.82, "polarisation_of_plasmon_and_onset": "in the direction in which the crystal conducts best", "lowest_plasmon_eV": 11.0, "interband_onset_eV": null, "reflectance_percent": {"450 nm": 62, "550 nm": 60, "633 nm": 58, "650 nm": 58}, "permittivity_at_633_nm": {"ε1": 5.6, "ε2": 31}, "interband_ε2": {"0.5 eV": 28, "0.75 eV": 22, "1 eV": 19, "1.25 eV": 28, "1.5 eV": 32, "2 eV": 31, "3 eV": 17, "5 eV": 4.2}, "colour_CIELAB": {"L*": 81, "a*": 0, "b*": -2, "C*": 2}, "sunlight_absorbed_by_an_opaque_piece_percent": 43, "daylight_through_a_10_nm_film_percent": 15, "width_of_hyperbolic_range_eV": 0.0, "absorption_of_a_small_sphere_in_water_um2_per_um3": {"400 to 700 nm": 11, "700 to 1350 nm": 3.2}, "mean_interband_ε2_from_800_to_2500_nm": 25}, "ground_state": {"method": "r²SCAN", "program": "dft", "energy_above_hull_meV_per_atom": 43, "magnetic_order": "none"}, "notes_on_the_results": {"notes": ["The free electrons' plasma energy is 2.25 eV (2.7 along b, 2.2 at 25° from c and 1.8 at 18° from a). The plasmon is given for light polarised in the direction in which the crystal conducts best. That polarisation's ε₁ first rises through zero at 0.36 eV, but with an ε₂ of 49 that is too damped to count as a plasmon. The lowest zero that is sharp, or has little loss, is the plasmon at 11.00 eV.", "Up to 8 eV, the mean ε₂ of the transitions between bands has local peaks of 29 at 0.6 eV and 32 at 1.5 eV. For light polarised in the direction in which the crystal conducts best, the ε₂ of the transitions between bands is already over 1 at 0.3 eV, the lowest energy that is looked at, so no onset is given. A clear window, in which it stays under 1 just above the plasmon, is looked for only where the plasmon lies under 5 eV.", "At 633 nm, depending on the polarisation, the reflectance runs from 55 to 61%, a contrast of 6 points.", "The absorption of a small sphere of it in water has no strong, clear peak between 0.5 and 5 eV, but rises to 128 μm² per μm³ by 5 eV. The sphere's plasmon needs ε₁ near −3.5 and a small ε₂.", "From 2.05 eV to 2.52 eV, ε₁ is negative for one polarisation and positive for another, and that is the widest of several such stretches. But to count as hyperbolic it has to be larger in size than ε₂ in both, and no such range is 0.05 eV wide. Within that stretch it comes nearest at 2.16 eV, where ε is −2.9 + 30i nearly perpendicular to the bc plane and 2.9 + 30i at 8° from c."]}, "run_times": {"this_property": ["r²SCAN single point with independent-particle optics (6 atoms, 360 k-points, 93 bands, k·p interpolation between the k-points): 3.0 min on 4 vCPUs (AMD EPYC)."]}}